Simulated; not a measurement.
{"material": "amorphous SiO₂/largely crystalline HfO₂ with an oxide layer of 50% Dy and 50% La, at 3.6×10¹⁴ cations/cm²", "family": "thinner and thicker dipole layers between amorphous silica and largely crystalline hafnia", "design": {"dopant": "La", "codopant": "Dy", "share": 50, "cations": 4}, "added_cations_1e14_per_cm2": {"Dy": 1.81, "La": 1.81}, "method": "Learned potentials made this structure. NEP89 quenched the two films, and PET-MAD relaxed them, and then, with every mass set to 25 u, melted the middle of the stack at 5000 K, held it at 3200 K for 4.5 ps, cooled it to 1400 K in 9 ps and then to 100 K, and relaxed it. r²SCAN in our DFT code at 500 eV (PAW, Γ point, dipole correction) then relaxed it for up to 12 steps, towards 0.12 eV/Å. Atoms tagged 0 stayed where the potentials put them, and those tagged 2 moved as one body. The undoped stacks' and crystalline oxides' values were calculated beforehand in our DFT code, with the same PAW files. A threshold shift is the vacuum step of a blank, which is the same stack with a layer of HfO₂, less this stack's. The learned potential is poor for open 4f shells, so it melted Y in place of Dy, and only the DFT relaxation tells the two apart. There Dy is trivalent, with its 4f electrons held in the core, so their levels are left out of the gap. The blank's layer has as many cations as this one. What HSE06 adds to the blank is taken from a blank with eight. No cell was tested for whether bonds still join the silica to the hafnia.", "check_against_measurements": "At this dose the method failed its check. With La, Al and Y, mean shifts from the blank were 0.165 V off, where predicting no shift gives 0.166, though the three came out in the measured order. From the stack with no layer, which wasn't the check's zero, they were 0.05 V off. The measured values were interpolated or scaled from other doses, and the other elements and quantities are unchecked at this one. Measured with Dy alone, in other stacks: about −0.25 V from a 1 nm cap, of which an unknown share reached the interface (Van Elshocht et al., Journal of Vacuum Science and Technology B 27, 209, 2009). Measured with La alone, in other stacks: −55 mV for each 10¹⁴/cm² (Suarez-Segovia et al., IEEE Electron Device Letters), and −0.35 V from a cap of unknown dose (Sato et al., VLSI Symposium 2008).", "limits": "There is no silicon channel, gate metal or fixed charge, and the layer was put at the interface by hand. The potentials have no explicit long-range electrostatics. PET-MAD's energies favour large dipoles more than r²SCAN's do, so it probably exaggerates differences between layers. The slab's free faces can set its gap. The melt's height is fixed by an assumed volume for each oxide, which the added thickness mostly repeats.", "note": "This is one small glass. Its step scatters from glass to glass by 0.6 to 1.2 V, depending on the layer, so only the mean of many is a prediction. A state's shares are as our DFT code divides it among the atoms, and another division would give other shares.", "caution": "Some of these results are doubtful; see the notes after them.", "zero_of_the_shifts": "The blank only adds HfO₂ to HfO₂, which should shift nothing, yet its vacuum step lies 0.21 ± 0.05 V from that of the stack with no layer, for an unknown cause. So the zero of these shifts is unsure by about that much, and those from the blank were mostly more negative than the measured ones.", "threshold_shift_of_all_cells_V": {"mean": -0.312, "standard_error": 0.072, "cells": 128, "mean_from_the_stack_with_no_layer": -0.099}, "r2SCAN": {"vacuum_step_hafnia_less_silica_eV": -1.539, "slab_gap_eV": 4.063, "highest_filled_state_shares": {"O": 0.93, "Si": 0.01, "Hf": 0.05, "La": 0.02, "Dy": 0.0}, "lowest_empty_state_shares": {"O": 0.4, "Si": 0.0, "Hf": 0.6, "La": 0.0, "Dy": 0.0}, "threshold_shift_V": 0.457, "largest_force_left_eV_per_angstrom": 0.106, "dopants": {"Dy": {"effective_coordination_number": 4.93, "oxygen_bond_angstrom": 2.268, "share_of_its_oxygens_on_Si": 0.4, "share_of_its_oxygens_on_Hf": 0.7}, "La": {"effective_coordination_number": 4.93, "oxygen_bond_angstrom": 2.417, "share_of_its_oxygens_on_Si": 0.31, "share_of_its_oxygens_on_Hf": 0.77}}, "Si_O_Si_bridges": 42, "oxygens_on_one_Si": 12, "O_O_bonds": 0}, "structure_from_the_learned_potentials": {"cell_angstrom": [10.5, 10.5, 28.0], "elements": "O O Si Si Si Si O Si O O O Si O O O O O O O O Si Si Si Si O O O O O O O Si O O O O O O Si O Si O O O Si Si Si Si O O Si Si Si O O O Si O O O O O O Si Si Si O O O O O O Hf O O O Hf O Hf O O Hf Hf O Hf O O O O Hf O Hf Hf O O O O O O O O O O O O O O O O Hf O O Hf Hf O Hf O O O O Hf Hf Hf O Hf Hf Hf Hf O O O O O O Hf O O O O Hf Hf O O Hf La O La Dy O O O O O Dy", "tags": "0100001111100111010100100100001000100110110110111110111110110001001100001121112222212221222111221122212121111112122221121212122112112221121121211111111111", "positions_angstrom": [[1.488, 1.186, 7.091], [2.98, 0.179, 12.646], [5.208, 3.607, 6.435], [2.001, 6.512, 8.656], [0.108, 1.765, 7.785], [2.524, 10.424, 6.865], [8.916, 2.521, 11.1], [8.986, 7.011, 14.552], [3.147, 1.208, 10.164], [0.336, 6.07, 11.537], [9.139, 5.485, 15.022], [10.142, 4.735, 8.085], [2.964, 9.984, 8.383], [9.111, 7.655, 10.308], [5.007, 10.102, 10.541], [8.887, 7.224, 12.937], [0.076, 7.246, 5.291], [5.175, 9.164, 12.983], [6.92, 10.474, 6.303], [6.763, 0.611, 12.689], [5.449, 0.636, 6.637], [6.545, 5.991, 6.576], [3.553, 3.219, 13.538], [3.738, 6.014, 6.3], [5.057, 3.62, 8.051], [6.75, 3.773, 9.978], [7.717, 6.801, 5.82], [5.443, 2.107, 5.958], [2.614, 6.814, 5.467], [1.752, 9.341, 5.933], [2.218, 7.17, 10.111], [5.653, 4.68, 9.114], [9.348, 0.839, 7.276], [1.266, 7.563, 7.659], [7.166, 9.014, 11.115], [9.539, 5.99, 7.264], [3.376, 6.123, 7.884], [1.884, 7.761, 12.853], [8.267, 3.92, 10.498], [9.103, 8.836, 6.406], [6.019, 9.906, 11.813], [0.245, 1.737, 9.37], [10.342, 3.314, 7.305], [0.32, 3.175, 15.527], [4.52, 5.369, 11.894], [9.23, 7.217, 6.22], [2.406, 1.268, 11.622], [7.243, 0.874, 14.306], [4.689, 5.22, 10.27], [9.135, 4.363, 9.238], [9.971, 1.325, 10.722], [4.172, 0.146, 9.262], [1.833, 6.711, 11.647], [5.42, 6.554, 12.464], [8.374, 5.202, 11.481], [7.634, 7.798, 15.091], [9.29, 6.549, 11.534], [7.96, 9.428, 8.5], [0.714, 1.132, 11.781], [9.283, 10.382, 10.538], [6.523, 4.466, 6.009], [3.907, 4.44, 5.872], [3.986, 0.092, 6.117], [8.384, 9.11, 10.066], [1.427, 7.761, 6.043], [8.323, 10.082, 7.074], [4.773, 4.012, 12.791], [2.91, 5.568, 12.06], [5.176, 6.732, 6.109], [1.083, 5.178, 8.696], [6.45, 5.825, 8.227], [5.37, 0.556, 8.256], [7.501, 1.302, 18.558], [6.029, 7.684, 17.763], [7.47, 4.248, 20.887], [8.816, 0.365, 14.62], [9.517, 4.316, 16.705], [7.595, 4.952, 17.091], [7.47, 8.028, 22.266], [0.475, 6.782, 20.684], [3.97, 4.253, 20.896], [5.721, 5.364, 21.17], [3.968, 8.031, 22.271], [0.408, 0.538, 16.854], [5.72, 0.12, 21.178], [0.47, 4.252, 20.896], [9.22, 1.482, 22.658], [6.074, 10.495, 15.122], [2.219, 1.487, 22.666], [3.97, 2.783, 22.29], [5.72, 1.484, 22.656], [0.342, 6.761, 18.547], [7.446, 6.372, 18.459], [3.661, 8.66, 18.033], [2.22, 9.18, 22.702], [2.22, 3.932, 22.709], [5.47, 5.824, 15.129], [6.004, 2.588, 18.143], [9.216, 3.928, 22.708], [0.473, 9.506, 20.886], [3.962, 1.534, 20.703], [7.423, 10.284, 17.262], [2.218, 6.737, 22.649], [4.065, 0.491, 16.926], [7.468, 1.53, 20.701], [5.614, 5.54, 19.075], [0.997, 8.41, 17.507], [4.177, 1.958, 14.369], [0.866, 3.466, 18.041], [4.028, 6.704, 18.44], [9.275, 0.322, 19.118], [3.958, 6.782, 20.685], [4.063, 10.417, 14.3], [0.472, 8.03, 22.271], [5.722, 9.176, 22.698], [2.22, 0.126, 21.183], [7.47, 9.502, 20.88], [10.2, 7.962, 15.106], [0.566, 5.709, 16.811], [3.968, 9.507, 20.886], [5.813, 7.439, 14.231], [0.47, 2.783, 22.29], [4.237, 1.74, 18.558], [9.221, 6.732, 22.638], [2.121, 4.252, 16.584], [9.22, 5.363, 21.17], [2.22, 5.37, 21.175], [5.546, 9.5, 17.072], [5.638, 0.182, 19.033], [5.723, 3.929, 22.708], [9.33, 5.393, 19.012], [2.186, 0.711, 18.909], [5.718, 6.735, 22.636], [0.472, 1.534, 20.703], [7.47, 2.781, 22.286], [2.202, 5.924, 19.092], [8.935, 2.531, 17.781], [9.219, 9.173, 22.696], [3.254, 5.966, 16.74], [0.234, 1.703, 18.556], [9.222, 0.12, 21.179], [2.849, 4.122, 14.693], [7.468, 6.776, 20.682], [2.254, 9.95, 17.284], [5.763, 3.794, 15.922], [2.53, 2.71, 12.385], [1.987, 7.406, 15.045], [9.299, 9.301, 16.664], [3.562, 3.201, 17.418], [4.452, 8.546, 15.386], [8.98, 7.717, 18.092], [2.183, 10.032, 15.208], [7.174, 2.404, 14.777], [0.327, 1.235, 14.682]]}, "structure_after_r2SCAN": {"cell_angstrom": [10.5, 10.5, 28.0], "elements": "O O Si Si Si Si O Si O O O Si O O O O O O O O Si Si Si Si O O O O O O O Si O O O O O O Si O Si O O O Si Si Si Si O O Si Si Si O O O Si O O O O O O Si Si Si O O O O O O Hf O O O Hf O Hf O O Hf Hf O Hf O O O O Hf O Hf Hf O O O O O O O O O O O O O O O O Hf O O Hf Hf O Hf O O O O Hf Hf Hf O Hf Hf Hf Hf O O O O O O Hf O O O O Hf Hf O O Hf La O La Dy O O O O O Dy", "tags": "0100001111100111010100100100001000100110110110111110111110110001001100001121112222212221222111221122212121111112122221121212122112112221121121211111111111", "positions_angstrom": [[1.488, 1.186, 7.091], [2.936, 0.239, 12.505], [5.208, 3.607, 6.435], [2.001, 6.512, 8.656], [0.108, 1.765, 7.785], [2.524, 10.424, 6.865], [8.867, 2.489, 11.068], [8.924, 7.012, 14.363], [3.161, 1.255, 10.076], [0.357, 6.107, 11.492], [9.044, 5.456, 14.71], [10.142, 4.735, 8.085], [2.964, 9.984, 8.383], [9.111, 7.617, 10.193], [4.968, 10.042, 10.499], [8.828, 7.315, 12.769], [0.076, 7.246, 5.291], [5.118, 9.157, 12.875], [6.92, 10.474, 6.303], [6.711, 0.624, 12.538], [5.449, 0.636, 6.637], [6.545, 5.991, 6.576], [3.461, 3.258, 13.348], [3.738, 6.014, 6.3], [5.057, 3.62, 8.051], [6.729, 3.796, 10.006], [7.717, 6.801, 5.82], [5.443, 2.107, 5.958], [2.614, 6.814, 5.467], [1.752, 9.341, 5.933], [2.241, 7.224, 10.066], [5.653, 4.68, 9.114], [9.348, 0.839, 7.276], [1.266, 7.563, 7.659], [7.149, 8.97, 11.058], [9.539, 5.99, 7.264], [3.376, 6.123, 7.884], [1.786, 7.977, 12.683], [8.26, 3.912, 10.487], [9.103, 8.836, 6.406], [6.002, 9.874, 11.732], [0.232, 1.722, 9.37], [10.342, 3.314, 7.305], [0.208, 3.084, 15.215], [4.524, 5.436, 11.821], [9.23, 7.217, 6.22], [2.363, 1.319, 11.493], [7.18, 0.877, 14.147], [4.615, 5.215, 10.208], [9.116, 4.345, 9.218], [9.927, 1.304, 10.696], [4.172, 0.146, 9.262], [1.819, 6.828, 11.586], [5.546, 6.563, 12.294], [8.422, 5.179, 11.471], [7.583, 7.773, 14.965], [9.299, 6.549, 11.442], [7.96, 9.428, 8.5], [0.667, 1.155, 11.767], [9.282, 10.343, 10.547], [6.523, 4.466, 6.009], [3.907, 4.44, 5.872], [3.986, 0.092, 6.117], [8.384, 9.078, 10.039], [1.427, 7.761, 6.043], [8.323, 10.082, 7.074], [4.728, 4.053, 12.688], [2.949, 5.775, 12.112], [5.176, 6.732, 6.109], [1.083, 5.178, 8.696], [6.45, 5.825, 8.227], [5.37, 0.556, 8.256], [7.359, 1.262, 18.241], [5.872, 7.63, 17.508], [7.307, 4.193, 20.563], [8.721, 0.304, 14.435], [9.382, 4.223, 16.348], [7.467, 4.9, 16.751], [7.308, 7.974, 21.942], [0.313, 6.727, 20.36], [3.808, 4.199, 20.572], [5.558, 5.31, 20.846], [3.806, 7.977, 21.948], [0.293, 0.492, 16.582], [5.558, 0.066, 20.854], [0.308, 4.198, 20.572], [9.058, 1.428, 22.334], [5.98, 10.53, 14.944], [2.057, 1.433, 22.342], [3.808, 2.729, 21.966], [5.558, 1.43, 22.332], [0.181, 6.684, 18.239], [7.304, 6.294, 18.132], [3.515, 8.624, 17.785], [2.058, 9.125, 22.379], [2.058, 3.878, 22.385], [5.313, 5.862, 14.934], [5.85, 2.518, 17.813], [9.054, 3.873, 22.384], [0.311, 9.452, 20.562], [3.8, 1.48, 20.379], [7.296, 10.198, 17.032], [2.056, 6.683, 22.325], [3.908, 0.453, 16.617], [7.306, 1.475, 20.377], [5.463, 5.461, 18.75], [0.85, 8.373, 17.299], [4.082, 2.001, 14.178], [0.669, 3.426, 17.72], [3.894, 6.672, 18.16], [9.135, 0.262, 18.797], [3.796, 6.728, 20.362], [3.973, 10.441, 14.167], [0.31, 7.975, 21.947], [5.56, 9.121, 22.374], [2.058, 0.071, 20.86], [7.308, 9.448, 20.556], [10.134, 7.936, 14.932], [0.413, 5.66, 16.504], [3.806, 9.452, 20.562], [5.78, 7.456, 14.076], [0.308, 2.728, 21.966], [4.079, 1.703, 18.246], [9.059, 6.678, 22.314], [1.972, 4.236, 16.343], [9.058, 5.309, 20.846], [2.057, 5.315, 20.851], [5.418, 9.461, 16.865], [5.474, 0.138, 18.733], [5.561, 3.875, 22.385], [9.164, 5.319, 18.711], [2.041, 0.682, 18.623], [5.556, 6.681, 22.312], [0.31, 1.48, 20.379], [7.308, 2.726, 21.962], [2.05, 5.819, 18.776], [8.786, 2.466, 17.465], [9.056, 9.118, 22.372], [3.109, 5.953, 16.476], [0.079, 1.659, 18.252], [9.059, 0.065, 20.855], [2.709, 4.147, 14.467], [7.306, 6.722, 20.358], [2.107, 9.901, 17.035], [5.617, 3.782, 15.647], [2.488, 2.803, 12.141], [1.931, 7.379, 14.825], [9.19, 9.273, 16.455], [3.402, 3.173, 17.155], [4.357, 8.542, 15.191], [8.835, 7.639, 17.82], [2.056, 9.999, 14.973], [7.149, 2.415, 14.6], [0.244, 1.119, 14.392]]}, "notes_on_the_results": {"known_limit": "Where our DFT code holds a lanthanide's 4f shell in the core, it uses pslibrary's PAW files with an added f projector. That projector was set by agreement with VASP, so a repeat in VASP isn't wholly independent. "}, "run_times": ["melt and quench of 2 cells with the learned potential PET-MAD, 64 runs (154 atoms): 1,974 to 5,751 s each on 4 vCPUs (AMD EPYC, Intel Xeon).", "r²SCAN relaxation in our DFT code, 128 runs (154 atoms): 101 to 719 s each on 16 vCPUs (AMD EPYC, Intel Xeon).", "HSE06 single point in our DFT code, 4 runs (154 atoms): 476 to 935 s each on 16 vCPUs (AMD EPYC, Intel Xeon)."]}